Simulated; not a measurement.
{"formula": "FeNi6Cu", "space_group": "P4/mmm", "property": "electric field gradients and quadrupole couplings", "method": {"name": "r²SCAN", "program": "our DFT code", "known_error": "In our tests on 74 crystals, none a known magnet or with a U, 83 quadrupole couplings lay typically 10% from the measured ones, but small ones can be far off, and in four salts with nearly degenerate d orbitals Fe's Mössbauer splittings were mostly 1.6 to 3 times too large."}, "notes": ["The gradients are for atoms at rest. Vzz is the tensor's principal value of largest size. A coupling is the size of eQVzz/h, for the isotope's tabulated quadrupole moment Q (Stone, IAEA, INDC(NDS)-0833, 2021). A site's number counts its element's sites in the structure's order.", "The gradients are those of the magnetic state, whose order, uneven filling of the orbitals or slight distortion can give a site a gradient or an asymmetry that the structure's symmetry forbids. Where it makes a site's atoms differ, the largest is given. An NQR line leaves out the hyperfine field of that order, which would split it.", "The remaining notes are on the crystal's structure and ground state.", "r²SCAN puts the magnetic metals Cr, Fe and Co too low in energy beside many of their compounds, so one that has been made can seem unstable, most of all where that element is among its competing phases.", "r²SCAN can give a metal moments that are too large, or that the real one lacks, and can choose the wrong order."], "caution": "Some of these results are doubtful; see the notes after them.", "structure": {"cell": {"a": 3.507, "c": 6.996}, "sites": [["Fe", "1a", 0, 0, 0], ["Ni", "1c", 0.5, 0.5, 0], ["Ni", "1d", 0.5, 0.5, 0.5], ["Ni", "4i", 0, 0.5, 0.248], ["Cu", "1b", 0, 0, 0.5]], "relaxed_in": "r²SCAN", "starting_structure": "a calculated one from the Alexandria database"}, "values": {"sites": {"Fe": {"Vzz_1e21_V_per_m2": -0.39, "asymmetry": 0.0}, "Ni1": {"Vzz_1e21_V_per_m2": 0.27, "asymmetry": 0.0, "isotope": "61Ni", "quadrupole_coupling_size_MHz": 1.06, "highest_NQR_line_MHz": 0.529}, "Ni2": {"Vzz_1e21_V_per_m2": 1.11, "asymmetry": 0.0, "isotope": "61Ni", "quadrupole_coupling_size_MHz": 4.33, "highest_NQR_line_MHz": 2.16}, "Ni3": {"Vzz_1e21_V_per_m2": 1.33, "asymmetry": 0.23, "isotope": "61Ni", "quadrupole_coupling_size_MHz": 5.2, "highest_NQR_line_MHz": 2.62}, "Cu": {"Vzz_1e21_V_per_m2": 0.29, "asymmetry": 0.0, "Vzz_axis": "along c", "isotope": "63Cu", "quadrupole_coupling_size_MHz": 1.54, "highest_NQR_line_MHz": 0.769}}}, "ground_state": {"method": "r²SCAN", "program": "our DFT code", "energy_above_hull_meV_per_atom": 24, "magnetic_order": "ferromagnetic"}, "notes_on_the_results": {"notes": ["At Cu, a coarser mesh of k-points changes the gradient by 5%.", "By Löwdin's projections, Cu's d orbitals hold 9.74 electrons, and dxy + dx²−y² − (dxz + dyz)/2 − dz² is 0.00, with z along the axis of Vzz. These counts move charge from anions to cations, so they compare only between sites with like neighbours, and to about 0.03 electron. A positive imbalance makes Vzz more positive, but uneven p orbitals, which aren't counted, often outweigh it.", "The gradient at Ni1, Ni2 and Ni3 is less sure than the known error says. In our repeats of gradients over 0.3 × 10²¹ V/m² that passed our other checks, our DFT code's and VASP's sizes differed by over a quarter at 17 of 48 sites of Ni and 12 of 44 of Ir, against 4% of all others.", "At Fe, Ni1, Ni2 and Ni3, a coarser mesh of k-points may change the gradient by up to a quarter, or by 0.04 × 10²¹ V/m² where it is small."]}, "run_times": {"this_property": ["Our DFT code, r²SCAN single point with electric field gradients, 2 runs (8 atoms, spin-polarised): 63 s (2,250 k-points) and 99 s (4,624 k-points) on 16 vCPUs (AMD EPYC).", "Our DFT code, r²SCAN single point (8 atoms, 980 k-points, spin-polarised): 90 s on 4 vCPUs (AMD EPYC).", "Together these used 49 vCPU-minutes."]}}